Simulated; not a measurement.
{"formula": "Na3LaAc2S6", "space_group": "C2/m", "property": "spin–orbit splittings at the band edges", "method": {"name": "r²SCAN with spin–orbit coupling", "program": "dft", "known_error": "In our tests on 11 semiconductors with no atom heavier than tellurium, r²SCAN's split-off energies were typically 5% under the measured ones (in Carrier and Wei, arXiv:cond-mat/0403409), while its gaps are usually too narrow, and its spin splittings have had only one test against measurement (Sakano et al., arXiv:1205.3005)."}, "notes": ["The bands, and so the gap, were made self-consistent with spin–orbit coupling, with no atom moved.", "The crystal has an inversion, which with time reversal keeps every level twofold, so no band's spins are split.", "Coordinates of k are in the reciprocal axes of the conventional cell.", "The remaining notes are on the crystal's structure and ground state.", "The gap in r²SCAN+rVV10 is typically 20 to 30% too narrow, by our tests."], "values": {"r²SCAN_gap_without_the_coupling_eV": 3.02, "r²SCAN_gap_with_the_coupling_eV": 3.02, "valence_top_at": "near k = (0.29, 0.14, 0.02)", "conduction_bottom_at": "zone-boundary point k = (0.5, 0.5, 0)", "valence_spin_splitting_meV": 0, "valence_spin_splitting_coefficient_α_eV_Å": 0, "conduction_spin_splitting_meV": 0, "conduction_spin_splitting_coefficient_α_eV_Å": 0}, "structure": {"cell": {"a": 18.098, "b": 4.299, "c": 8.244, "beta": 99.58}, "sites": [["Na", "2a", 0, 0, 0], ["Na", "4i", 0.3355, 0, 0.6679], ["La", "2c", 0, 0, 0.5], ["Ac", "4i", 0.3338, 0, 0.1705], ["S", "4i", 0.1626, 0, 0.5797], ["S", "4i", 0.1669, 0, 0.0804], ["S", "4i", 0.4995, 0, 0.2612]], "relaxed_in": "r²SCAN+rVV10", "starting_structure": "a calculated one from the Alexandria database"}, "ground_state": {"method": "r²SCAN+rVV10", "program": "dft", "energy_above_hull_meV_per_atom": 7, "magnetic_order": "none"}, "notes_on_the_results": {"notes": ["Without the coupling, neither edge is a threefold level that lies clear of the other bands, so no split-off energy is given."]}, "run_times": {"this_property": ["r²SCAN single point, 2 runs (12 atoms): 12 s (36 k-points) and 26 s (144 k-points) on 4 vCPUs (AMD EPYC).", "r²SCAN single point with band energies, 2 runs (12 atoms, 36 k-points): 7 s (bands at 64 k-points) and 8 s (bands at 86 k-points) on 16 vCPUs (AMD EPYC).", "r²SCAN single point with band energies (12 atoms, 36 k-points, bands at 41 k-points): 23 s on 4 vCPUs (AMD EPYC).", "r²SCAN+SOC single point with band energies (12 atoms, 36 k-points, with a search for the band edges over many further k-points): 13 min on 16 vCPUs (Intel Xeon).", "Together these used 3.6 vCPU-hours."]}}